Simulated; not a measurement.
{"formula": "TaV3Mn4", "space_group": "Pmmm", "property": "Bader charges", "method": {"name": "r²SCAN, with Bader's analysis of the density", "program": "our DFT code", "known_error": "In our tests on over 100 crystals, our DFT code's and VASP's mean charges of an element differed by 0.01 e in the median, and by about 0.3 e at most, in perchlorates, where our DFT code's match a calculation with all the electrons."}, "notes": ["Sites are numbered by element in the order of the structure's list, and are given only where an element's atoms differ by 0.05 e or more.", "A Bader charge is not an oxidation state: in a salt it's usually smaller, and in an alloy it also counts how the atoms share the space.", "Our own script averages the atoms' charges, and gives any maximum of the density on a bond between two like atoms of a non-metal or metalloid to those atoms.", "Electrons between the atoms, as in an electride, count as an atom's unless the density has a maximum there.", "The values leave out spin–orbit coupling.", "The remaining notes are on the crystal's structure and ground state.", "r²SCAN can give a metal moments that are too large, or that the real one lacks, and can choose the wrong order.", "r²SCAN's large moments on V made several metals' volumes over 5% too large in our tests."], "values": {"mean_charges_e": {"Ta": 0.45, "V": 0.64, "Mn": -0.59}, "charges_of_unlike_sites_e": {"V1": 0.6, "V2": 0.66, "Mn1": -0.65, "Mn2": -0.56, "Mn3": -0.58}, "mean_basin_volumes_Å3": {"Ta": 15.7, "V": 11.5, "Mn": 14.6}}, "structure": {"cell": {"a": 3, "b": 4.239, "c": 8.547}, "sites": [["Ta", "1a", 0, 0, 0], ["V", "1c", 0, 0, 0.5], ["V", "2r", 0, 0.5, 0.2515], ["Mn", "1f", 0.5, 0.5, 0], ["Mn", "1h", 0.5, 0.5, 0.5], ["Mn", "2s", 0.5, 0, 0.2583]], "relaxed_in": "r²SCAN", "starting_structure": "a calculated one from the Alexandria database"}, "ground_state": {"method": "r²SCAN", "program": "our DFT code", "energy_above_hull_meV_per_atom": 57, "magnetic_order": "ferrimagnetic"}, "run_times": {"this_property": ["Our DFT code, r²SCAN single point with Bader charges (8 atoms, 800 k-points, spin-polarised): 47 s on 16 vCPUs (AMD EPYC)."]}}